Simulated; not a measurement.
{"step": "WOF4* → WOF3* + F*", "covered_by": "CH3*, 6 in the cell, or 4.8 a nm²", "face": "tetragonal WSi₂(112)", "about": "Part of a network of reactions for the thermal atomic layer deposition of WSi2 on itself. The slab was cut from the crystal at rev-vdW-DF2's lattice (a = 3.226, c = 7.858 Å), and is 8.4 Å thick, with its lowest 57% of atoms held and Si outermost. In rev-vdW-DF2 it had the lowest surface energy of 19 endings of 9 low-index faces that aren't polar, each in its smallest cell, at chemical potentials midway between those of the film's equilibria with its two neighbouring solids. In rev-vdW-DF2's tests of this slab with Cl, CO and an adatom, a finer k-mesh than the energies' moved an energy of adsorption by up to 0.005 eV (0.3%), a wider cell (where the site was the same) by 0.04 eV (2.4%), and more held layers by 0.09 eV (5.5%), where the percentages are of those energies' mean size. Its outer atoms shift off their symmetric places, in patterns that lie within 0.02 eV a cell of one another. The film is taken to be this form of the crystal, though it may grow in another, or be amorphous.", "method": "Plane-wave PAW DFT in our DFT code. rev-vdW-DF2 made the structures and vibrations, from starts that learned potentials proposed, and r²SCAN+rVV10, optB88-vdW and RPBE are single points on those structures. optB88-vdW is close kin to rev-vdW-DF2, so their agreement shows little. RPBE has no dispersion, so it binds large fragments too weakly, to the slab and to each other. A star marks what is adsorbed. Energies are electronic, with no zero-point energy unless they say so. PET-MAD ran with D3 dispersion. The slab is W24Si60, with its lowest 48 atoms held, in a cell of 1.24 nm² by 27.5 Å, with a dipole correction. Its k-mesh is 2×2 shifted for structures and 3×3 for energies, which are extrapolated from a Gaussian smearing of 0.2 eV. Each energy had a search for lower electronic states. rev-vdW-DF2's also tested for a magnet, and the other methods have spin only where it found one. In a bond or a structure the slab's atoms are marked (s) and the layer's (l), and z is from the slab's highest atom under the layer alone. Atoms count as bonded within 1.22 times the sum of their covalent radii plus 0.1 Å, and hollows of different stacking aren't told apart. Wavenumbers are with the slab held still, so by the reduced mass the stretch of a bond to one of its atoms is too low, by up to about half where that atom is much the lighter. The layer is held still too, so the stretch of a heavy atom's bond to one of its light atoms can be several times too low. The layer's copies are spectators, and whatever the equation names is added to them. Every structure has that same count, which stay whole on the slab but are arranged anew, and its energy is taken against the layer alone, as its own search arranged it, which needn't be the lowest way. What is added can squeeze the spectators into the rest of a small cell, which can cost more than on a wide face at this coverage. Only a metal atom that is added, bare or in a complex, may bond to spectators, and not if one of its ligands is their like. Any other bond to one counts as another species, and so as another step. Whether such a layer would form, or last at a process's temperature, isn't tested here. Each reactant and product is at its lowest found, in a cell of its own with the whole layer. But WOF4* was sought by landing the free molecule, so a lower form may lie behind a barrier. A path may pass through such a form, and the values still count from the given one.", "the_layer_alone_in_rev-vdW-DF2": {"copies_by_their_bonds": {"C to 1 Si": 6}}, "search": "The learned potential PET-MAD began 18 scans and 40 guesses with the bonds half made, tried tops in 80 further arrangements of the spectators, and refined the lowest. DFT tried 3 of its lowest paths, and a lower one may exist. Moves between sites, of the spectators too, are taken to be faster than the step.", "known_errors": ["Against 15 barriers of small molecules on Ru, Rh, Ir and NiAl, derived from measurements (three are those of functionals that match molecular beams, one of them RPBE), the mean absolute error was 0.41 eV (46% of the mean size) in rev-vdW-DF2, 0.50 (55%) in r²SCAN+rVV10, 0.35 (39%) in optB88-vdW and 0.16 (18%) in RPBE. On average rev-vdW-DF2 put the 7 from the gas 0.56 eV (77%) too low, the 5 splittings on the surface 0.29 eV (31%) too low and the 3 recombinations 0.28 eV (22%) too high. In rev-vdW-DF2, 29 differences between them of over 0.2 eV (0.87 on average) were 58% off, and 86% had the right sign. So rev-vdW-DF2 missed our pass mark (0.2 eV and 25%, with differences under 50% off and 85% right in sign). RPBE met it. Trends between faces are barely tested. No measured case had a halogen, a precursor or a large ligand, or was on Mo or a silicide.", "In all 26 whole reactions that were checked against tabulated enthalpies (of metal halides, carbonyls and RuO₄), all four methods put the way from the gaseous precursor to the film too far uphill, by a mean 1.6 to 1.9 eV a molecule (47% to 57% of the mean size). Their spread doesn't show this error, and how it's shared among the steps is unknown.", "That check is of clean faces. Among spectators only two values were checked, water's binding among O on Ru and CO's barrier to burning among O on Rh (with 0.44 of a layer, against the measured 0.5), and the mean absolute error was 0.18 eV (20% of the mean size) in rev-vdW-DF2, 0.33 (37%) in r²SCAN+rVV10, 0.18 (21%) in optB88-vdW and 0.27 (30%) in RPBE. These are too few for a pass.", "A lower arrangement may exist. A fragment that is no step's reactant has seldom had such a start.", "Of 161 random states and tops on covered faces, a search twice as long from another seed found one lower by over 0.1 eV for 29 (18%), by 1.12 eV at most, and only a higher one for 25. It found one for 1 of the 2 that had none.", "In 14 random cases with no spin in the narrower cells, VASP's r²SCAN+rVV10 gave the saddles' heights over their two ends within 0.008 eV of this program's on average (1.0% of their mean size), and 0.04 eV at worst."], "outcome": "The top is a saddle that was converged on DFT's forces, with a negative curvature along its mode. DFT relaxations from its two sides gave the structures before and after it. Those could stop at 0.05 eV/Å, so either may be a shelf and no true minimum.", "top_above_the_reactants_eV": {"covered": {"rev-vdW-DF2": 1.26, "r²SCAN+rVV10": 1.38, "optB88-vdW": 1.14, "RPBE": 2.09, "range": "0.95 eV, 65% of their mean size (0.24 eV without RPBE)"}, "clean": {"rev-vdW-DF2": 0.03, "r²SCAN+rVV10": -0.23, "optB88-vdW": 0.07, "RPBE": 0.45}}, "top_above_the_free_molecule_eV": {"covered": {"rev-vdW-DF2": 0.9, "r²SCAN+rVV10": 0.98, "optB88-vdW": 0.64, "RPBE": 2.13, "range": "1.49 eV, 128% of their mean size (0.34 eV without RPBE)", "signs": "agree"}, "clean": {"rev-vdW-DF2": -0.53, "r²SCAN+rVV10": -0.85, "optB88-vdW": -0.63, "RPBE": 0.43}}, "rise_of_the_top_from_the_clean_face_eV": {"rev-vdW-DF2": 1.43, "r²SCAN+rVV10": 1.83, "optB88-vdW": 1.27, "RPBE": 1.7, "range": "0.56 eV, 36% of their mean size (0.56 eV without RPBE)", "signs": "agree"}, "rates": {"about": "By transition-state theory, at kT/h over the highest in free energy of the top and the two sides, with no tunnelling, diffusion or count of equivalent paths. Where two fragments meet, a constant is per site, and is to be multiplied by both coverages. The adsorbate's atoms vibrate harmonically on a rigid slab, with imaginary modes and those under 50 cm⁻¹ raised to that, which understates the entropy of what is loosely bound. They leave out the layer's own vibrations and the entropy of its arrangements. The products apart have no energy here, so no rise to them is counted.", "°C": [200, 300, 400], "forward": {"rev-vdW-DF2_zero_point_change_to_the_top_eV": -0.02, "rev-vdW-DF2_prefactor_over_the_top_at_300_°C_per_s": "4.6e+11", "log10_rate_constant_per_s": {"rev-vdW-DF2": [-1.6, 0.8, 2.4], "r²SCAN+rVV10": [-2.8, -0.3, 1.5], "optB88-vdW": [-0.3, 1.8, 3.3], "RPBE": [-10.4, -6.5, -3.8], "range": [10.1, 8.3, 7.1], "range_without_RPBE": [2.5, 2.1, 1.8]}}, "from_the_gas": {"about": "Of an ideal gas that is trapped at every collision, and then either leaves or takes this step, on 15 sites a nm². It assumes a free way to where the path begins, which may be a ready hole in the layer, so the real chance may be orders of magnitude lower.", "collisions_per_site_and_s_at_10_Pa": [4900.0, 4400.0, 4100.0], "log10_chance_per_collision_if_the_way_in_is_free": {"rev-vdW-DF2": [-14.1, -12.3, -10.9], "r²SCAN+rVV10": [-15.0, -13.0, -11.5], "optB88-vdW": [-11.4, -10.0, -9.0], "RPBE": [-27.3, -23.1, -20.2], "range": [15.9, 13.1, 11.2], "range_without_RPBE": [3.6, 3.0, 2.5]}}}, "in_rev-vdW-DF2": {"apart": {"WOF4*": "it lies clear of the slab"}, "along_the_path": {"before": {"eV_against_the_top_on_the_structures_mesh": -0.46, "parting_W1–F3_Å": 1.88, "bonded": "W to 1 Si"}, "top": {"eV_against_the_top_on_the_structures_mesh": 0.0, "parting_W1–F3_Å": 2.09, "bonded": "W to 1 Si; F to 1 Si"}, "after": {"eV_against_the_top_on_the_structures_mesh": -0.37, "parting_W1–F3_Å": 3.62, "bonded": "W to 1 Si; F to 1 Si"}}, "at_the_top": {"bonds_to_the_slab_Å": {"W1–Si(s)": [2.76], "F3–Si(s)": [2.11]}, "own_bonds_Å": {"W1–F2": 1.91, "W1–F3": 2.09, "W1–F4": 1.89, "W1–F5": 1.87, "W1–O6": 1.71}, "bader_charge_e": -0.7, "bader_charges_e": {"W1": 2.75, "F2": -0.66, "F3": -0.76, "F4": -0.64, "F5": -0.61, "O6": -0.78}, "work_function_eV": {"the_layer_alone": 4.12, "with_it": 5.1}, "wavenumbers_cm-1": "66i 28 32 64 80 95 159 171 231 242 287 302 322 351 562 606 650 960", "to_the_nearest_spectators_Å": ["F4–H(l) 2.24", "F4–H(l) 2.49", "F2–H(l) 2.61"], "structure_Å": "W1 0.00 0.00 2.63; F2 0.41 -1.84 2.31; F3 -1.74 0.46 1.58; F4 0.21 1.87 2.54; F5 1.70 0.05 3.42; O6 -1.14 -0.39 3.85; Si(s) 0.51 -0.15 -0.07; Si(s) -2.02 0.60 -0.51; H(l) -1.45 3.28 2.04; H(l) 2.50 2.81 2.22; H(l) -1.83 -3.17 2.31"}}, "notes": ["WOF4* is bound differently on the clean face (W to 1 Si), so the two faces' values are of unlike states.", "On the clean face, the saddle's mode hardly changes the reacting W–F distance, so it's mainly another motion, such as a turn, a slide or an approach to the slab.", "The two faces' tops are bound in unlike ways, so their difference includes a change of path.", "Where a top lies below the reactants or the products, the barrier is only the rise to the higher of those."], "run_times": ["a search for a fragment's layers with the learned potential PET-MAD (156 atoms): 7,983 s on 16 vCPUs (AMD EPYC).", "anneals by molecular dynamics, and relaxations with a learned potential, and not DFT (108 atoms): 103 s on one shared H100.", "relaxations with a learned potential, and not DFT (108 atoms): 1 s on one shared H100.", "rev-vdW-DF2 relaxation of a slab in our DFT code, 2 runs (108 atoms): 102 to 119 s each on 16 vCPUs (AMD EPYC).", "rev-vdW-DF2 single point on a slab in our DFT code, with a search for lower electronic states, 4 runs (108 to 114 atoms): 53 to 310 s each on 16 vCPUs (AMD EPYC, Intel Xeon).", "a search for a fragment's poses with the learned potential PET-MAD (90 atoms): 1,081 s on 16 vCPUs (AMD EPYC).", "a search for a step's saddles with the learned potential PET-MAD, 2 runs (90 to 114 atoms): 2,298 to 3,489 s each on 16 vCPUs (Intel Xeon).", "a search for a fragment's poses among spectators with the learned potential PET-MAD (114 atoms): 654 s on 16 vCPUs (Intel Xeon).", "rev-vdW-DF2 search for a saddle and its ends in our DFT code, with the learned potential PET-MAD choosing the steps (114 atoms): 2,416 s on 16 vCPUs (Intel Xeon).", "r²SCAN+rVV10 single point on a slab in our DFT code, with a search for lower electronic states, 2 runs (108 to 114 atoms): 257 to 402 s each on 16 vCPUs (Intel Xeon).", "optB88-vdW single point on a slab in our DFT code, with a search for lower electronic states, 2 runs (108 to 114 atoms): 39 to 56 s each on 16 vCPUs (AMD EPYC).", "RPBE single point on a slab in our DFT code, with a search for lower electronic states, 2 runs (108 to 114 atoms): 37 to 44 s each on 16 vCPUs (Intel Xeon).", "rev-vdW-DF2 force constants of an adsorbate by finite differences in our DFT code (114 atoms): 743 s on 16 vCPUs (Intel Xeon)."]}